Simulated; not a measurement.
{"formula": "TlSnVI6", "space_group": "P312", "property": "Bader charges", "method": {"name": "r²SCAN+U+rVV10 (U = 1 eV on V), with Bader's analysis of the density", "program": "our DFT code", "known_error": "In our tests on over 100 crystals, our DFT code's and VASP's mean charges of an element differed by 0.01 e in the median, and by about 0.3 e at most, in perchlorates, where our DFT code's match a calculation with all the electrons."}, "notes": ["A Bader charge is not an oxidation state: in a salt it's usually smaller, and in an alloy it also counts how the atoms share the space.", "Our own script averages the atoms' charges, and gives any maximum of the density on a bond between two like atoms of a non-metal or metalloid to those atoms.", "The values leave out spin–orbit coupling.", "The remaining notes are on the crystal's structure and ground state.", "In our tests on five chlorides and bromides, the gap in r²SCAN with a U was up to 1.5 eV too narrow.", "r²SCAN+U+rVV10 can choose the wrong magnetic order, or give one to a crystal that really has none."], "caution": "The crystal's structure or ground state is in some doubt; see the notes after the results.", "structure": {"cell": {"a": 7.551, "c": 7.332}, "sites": [["Tl", "1a", 0, 0, 0], ["Sn", "1d", "1/3", "2/3", 0.5], ["V", "1f", "2/3", "1/3", 0.5], ["I", "6l", 0.3743, 0.0186, 0.728]], "relaxed_in": "r²SCAN+U+rVV10 (U = 1 eV on V)", "starting_structure": "a calculated one from the Alexandria database"}, "values": {"mean_charges_e": {"Tl": 0.61, "Sn": 1.09, "V": 1.28, "I": -0.5}, "mean_basin_volumes_Å3": {"Tl": 32.8, "Sn": 21.8, "V": 13.0, "I": 48.2}}, "ground_state": {"method": "r²SCAN+U+rVV10", "program": "our DFT code", "energy_above_hull_meV_per_atom": 50, "magnetic_order": "antiferromagnetic"}, "notes_on_the_results": {"notes": ["The remaining notes are on the crystal's structure and ground state.", "The ground state's band edges weren't searched for again with spin–orbit coupling, so its gap with that may be too wide."]}, "run_times": {"this_property": ["Our DFT code, r²SCAN+U+rVV10 single point with Bader charges (18 atoms, 196 k-points, spin-polarised): 1.8 min on 16 vCPUs (Intel Xeon)."]}}